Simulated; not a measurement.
{"formula": "Nb2CS", "space_group": "P6_3/mmc", "property": "dilute substitutional solute", "of": {"solute": "Co"}, "method": {"name": "r²SCAN supercell, relaxed in a fixed cell and corrected for its strain", "program": "dft", "known_error": "In pure non-magnetic metals, plain r²SCAN missed 22 measured heats of solution by 0.13 eV on average and up to 0.5, 32 changes of volume by 0.6 Å³ and up to 3.8, with transition metals' the worst, and 18 bindings with a vacancy by 0.07 eV and up to 0.2, and all three heats at saturation were 0.3 to 0.7 eV too high; no compound was checked."}, "notes": ["One atom of Co took the place of one of C or S or Nb in a supercell of 72 atoms that repeats every 10.0 Å, and the atoms were relaxed in the fixed cell. Each of three unlike sites was calculated."], "values": {"replaces": "C", "heat_of_solution_from_its_element_eV": 0.56, "chemical_potential_of_the_replaced_atom_for_that_heat_from_its_element_eV": -1.2, "heat_of_solution_at_saturation_eV": 0.56, "change_of_volume_Å3_per_solute_atom": 6.4}, "structure": {"cell": {"a": 3.325, "c": 11.542}, "sites": [["Nb", "4f", "1/3", "2/3", 0.5941], ["C", "2a", 0, 0, 0], ["S", "2c", "1/3", "2/3", 0.25]], "relaxed_in": "r²SCAN", "starting_structure": "a calculated one from the Materials Project"}, "ground_state": {"method": "r²SCAN", "program": "dft", "energy_above_hull_meV_per_atom": 18, "magnetic_order": "none"}, "notes_on_the_results": {"notes": ["Its heat of solution on C is 0.56 eV, counted from ferromagnetic fcc Co (space group Fm-3m, lower in r²SCAN than its usual form). That is for the growth of the host that favours the solute most, with a chemical potential, counted from the element at 0 K, of −1.20 eV for C, in equilibrium with solid Nb₂C from the Materials Project and solid Nb₆C₅ (structure by analogy). The heat would be 0.95 eV on S and 1.68 eV on Nb, in the growth that favours each. None of the compounds of Co that were calculated would form first in that growth, so the heat at saturation is the same. The higher the heat at saturation, the less dissolves. r²SCAN puts the magnetic metal Co too low in energy beside many of its compounds, so a heat that is counted from it may be some tenths of an eV too high, above all where the solute loses its moment.", "With the Co on C, relaxing moves the nearest atoms: 6 Nb by 0.17 Å outwards. The Co stays on the site, and as nearest neighbours has 6 Nb at 2.37 Å. By the cell's stress and the host's bulk modulus, each atom of Co would swell the crystal by 6.4 Å³, or 46% of a mean atom's volume. For the fixed cell's strain, 0.02 eV has been taken off its energy there. The Co has next to no moment.", "On S the Co would change the volume by −3.8 Å³, has next to no moment, and has 6 Nb at 2.51 Å. On Nb it would change the volume by −1.7 Å³, has a moment of 1.39 μB, and has 3 C at 1.97 Å, 3 Nb at 2.59 Å and 3 S at 2.98 Å.", "No site between the atoms was calculated. Each cell was relaxed again after the Co had been pushed 0.3 Å off its place, so that no symmetry could hold it. That gained no more than 0.02 eV. A lower form may still have been missed. Zero-point motion and the entropy of vibrations are left out."]}, "run_times": {"this_property": ["Choice of a supercell: 4 s on 16 vCPUs (AMD EPYC).", "r²SCAN single point, 3 runs (8 atoms, 1,620 k-points): 19 s each on 4 vCPUs, summing to 57 s.", "r²SCAN single point, 8 runs (72 atoms): from 24 s to 3.1 min (both of those: 3×3×3 k-mesh, spin-polarised) on 16 vCPUs, summing to 11 min.", "r²SCAN relaxation in a fixed cell, 14 runs (72 atoms, 3×3×3 k-mesh): from 12 s (4 steps) to 5.0 min (spin-polarised, 11 steps) on 16 vCPUs, summing to 27 min.", "Together these used 10 vCPU-hours.", "Its runs, timed or not, include those on the perfect crystal, but not any shared ones behind its elements' energies and its competing phases."]}}